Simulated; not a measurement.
{"formula": "C", "space_group": "Fd-3m", "property": "a dopant's or impurity's charge states, levels and formation energy", "of": {"defect": "Si on C's site"}, "series": ["Guests on C's site in C (Fd-3m)", "Si on C's site in different crystals"], "results": {"r²SCAN": {"method": {"name": "r²SCAN supercell at one k-point, searched from several starting structures in PBEsol, corrected for its size, and set against HSE06's band edges, with the energies of the states that are stable or nearly so from a larger supercell of 280 atoms", "program": "VASP 6.6.1 for the supercells and the alignment of the band edges, and our DFT code for the host's permittivities, gap in HSE06 and competing phases, with our own scripts for the search, the relaxations and the size correction", "known_error": "As it's run here, against 16 measured levels of s and p elements on a site (12 in Si or Ge), this method was 0.09 eV off on average, or 7% of the gap (34% at worst), where guessing mid-gap is 31% off. That passed our mark. It gave no value for 2 more. The tests of the method as it's run here weren't blind: the calculation, and our rules for which values count, were refined after results on those cases had been seen, though nothing was fitted to them. Formation energies were checked only for 8 interstitial 3d metals in Si, and were 0.43 eV (16%) from measured ones on average, and mostly too low.", "formation_energies": "They are VASP's, all raised by 0.01 eV, which is our DFT code's difference from it on single points at a charge of 0, each with its own elements. That is because VASP's PAW files here are lighter."}, "values": {"host_band_gap_in_HSE06_eV": 5.3, "stable_charges": [0], "transition_levels": [], "formation_energy_with_fermi_level_at_valence_band_top_eV": {"0": 5.04}, "formation_energy_with_fermi_level_in_mid_gap_eV": 5.04, "growth_for_these_energies": {"favours_the_defect": "most", "chemical_potentials_from_elements_at_0_K_eV": {"Si": -0.7, "C": 0.12}, "in_equilibrium_with": ["solid SiC from the Materials Project"]}}, "bader_charges": {"method": "Bader's partition of r²SCAN's density in our DFT code, on VASP's structures and spins, in units of e. They are usually much smaller than formal charges.", "by_the_cell's_charge": {"0": {"guest": 3.08, "atom_that_it_replaces": 0.0, "nearest_neighbours": [{"element": "C", "count": 4, "mean_charge": -0.77, "in_the_perfect_crystal": 0.0}]}}}, "second_code": {"method": "Our DFT code repeated the stable states in r²SCAN as single points on VASP's structures and spins, with its own PAW files and its own energies of the elements. It then searched each for a lower electronic state, with the spin free and the atoms held. The structures, the band edges, any change in a larger supercell and any hydrogen-like estimate are taken from the first calculation, so those aren't checked.", "formation_energy_from_the_elements_in_mid_gap": {"VASP_eV": 4.21, "dft_eV": 4.22, "difference_as_percent": 0.1}, "search_by_charge": {"0": "It found no state more than 0.05 eV lower."}}}, "HSE06": {"method": {"name": "HSE06 supercell at one k-point, with the atoms relaxed from where r²SCAN left them after a search in PBEsol, and corrected for its size, with r²SCAN's changes of energy in a larger supercell of 280 atoms", "program": "Our DFT code, after the semilocal runs in VASP 6.6.1, with our own scripts for the search, the relaxations and the size correction", "known_error": "As it's run here, against 18 measured levels of s and p elements on a site (13 in Si or Ge), this method was 0.08 eV off on average, or 9% of the gap (36% at worst), and mostly too high, where guessing mid-gap is 32% off. That passed our mark. The tests of the method as it's run here weren't blind: the calculation, and our rules for which values count, were refined after results on those cases had been seen, though nothing was fitted to them."}, "values": {"host_band_gap_eV": 5.3, "stable_charges": [0], "transition_levels": []}}, "DD-RSH-CAM": {"method": {"name": "DD-RSH-CAM supercell at one k-point, with the atoms relaxed from where r²SCAN left them after a search in PBEsol, and corrected for its size, with r²SCAN's changes of energy in a larger supercell of 280 atoms", "program": "Our DFT code, after the semilocal runs in VASP 6.6.1, with our own scripts for the search, the relaxations and the size correction", "known_error": "As it's run here, against 16 measured levels of s and p elements on a site (13 in Si or Ge), this method was 0.10 eV off on average, or 10% of the gap (42% at worst), and mostly too high, where guessing mid-gap is 31% off. That passed our mark. It gave no value for 2 more. The tests of the method as it's run here weren't blind: the calculation, and our rules for which values count, were refined after results on those cases had been seen, though nothing was fitted to them."}, "values": {"host_band_gap_eV": 5.56, "stable_charges": [0], "transition_levels": []}}}, "agreement": "The functionals r²SCAN, HSE06 and DD-RSH-CAM agree that this defect stays neutral, with no donor or acceptor level. These results aren't independent: the hybrids start from r²SCAN's structures and spins, or from each other's, and try no other charge, and r²SCAN takes HSE06's band edges.", "formation_energy_from_the_elements_in_mid_gap": {"about": "The guest comes from its element at 0 K, and any atom that it replaces returns to its own, so no compound limits their chemical potentials. The Fermi level is in the middle of HSE06's gap, and each method has its own lowest charge there. The elements have r²SCAN's structures and magnetic orders in each method, but for weak moments and moves worth under 0.05 eV, and any change that r²SCAN found in a larger supercell is added in each. Unless it's noted otherwise, the r²SCAN and rev-vdW-DF2 values are VASP's, shifted by our DFT code's difference from it on single points in r²SCAN. The HSE06 value comes from the same code and supercells as its levels, with no dispersion forces. The rev-vdW-DF2 value comes from single points in VASP on r²SCAN's structures and spins, at each charge within 0.5 eV of the lowest in r²SCAN. HSE06's and rev-vdW-DF2's formation energies haven't been checked against measurements.", "r²SCAN": {"program": "VASP, shifted towards our DFT code", "charge": 0, "energy_eV": 4.22}, "HSE06": {"program": "our DFT code", "charge": 0, "energy_eV": 4.14, "by_charge_with_fermi_level_at_valence_band_top_eV": {"0": 4.14}}, "rev-vdW-DF2": {"program": "VASP, shifted towards our DFT code", "charge": 0, "energy_eV": 4.36}, "agreement": {"on_the_sign": "they agree", "spread_eV": 0.22, "spread_as_percent_of_the_mean_size": 5}}, "explaining_quantities": {"about": "These are for the first supercell, and the charges that came out stable, except those whose energy is only an estimate. Each functional relaxes from the last one's structure, and stops once it's predicted to gain under 8 meV more (16 in r²SCAN, after its first step), so distances may be a few hundredths of an Å off its own minimum, or still the last one's. One k-point can split bonds that should be equal, by as much as 6% for a soft centre in a narrow gap, and so a splitting of that size doesn't show a real distortion. A guest's move off its site may be false too. Orbitals are Kohn–Sham ones at the supercell's one k-point, which misses the band edges, and count from that functional's own valence-band top with no correction for the cell's charge, so they aren't transition levels. The nearest atoms needn't all be bonded.", "host_band_edges_on_r²SCAN's_structure_with_the_mean_potentials_aligned": {"r²SCAN": {"valence_band_top_eV": 0.0, "conduction_band_bottom_eV": 4.33}, "HSE06": {"valence_band_top_eV": -0.6, "conduction_band_bottom_eV": 4.7}}, "host_static_permittivity_in_r²SCAN_principal_values": [5.8, 5.8, 5.8], "r²SCAN": {"moments_and_shares": "within VASP's atomic spheres", "nearest_atoms_of_the_replaced_atom_Å": {"C": [1.54, 1.54, 1.54, 1.54]}, "by_charge": {"0": {"nearest_atoms_Å": {"C": [1.71, 1.71, 1.72, 1.72]}, "guest_off_its_site_Å": 0.0, "largest_move_of_a_host_atom_Å": 0.17, "the_cell's_moment_μB": 0, "highest_filled_orbital": {"eV": -0.16, "percent_on_the_guest": 2}, "lowest_empty_orbital": {"eV": 4.91, "percent_on_the_guest": 1}}}}, "HSE06": {"moments_and_shares": "Hirshfeld's and Voronoi's, in our DFT code", "nearest_atoms_of_the_replaced_atom_Å": {"C": [1.54, 1.54, 1.54, 1.54]}, "by_charge": {"0": {"nearest_atoms_Å": {"C": [1.73, 1.73, 1.73, 1.73]}, "guest_off_its_site_Å": 0.0, "largest_move_of_a_host_atom_Å": 0.19, "the_cell's_moment_μB": 0, "highest_filled_orbital": {"eV": -0.18, "percent_on_the_guest": 2}, "lowest_empty_orbital": {"eV": 5.89, "percent_on_the_guest": 3}}}}, "DD-RSH-CAM": {"moments_and_shares": "Hirshfeld's and Voronoi's, in our DFT code", "nearest_atoms_of_the_replaced_atom_Å": {"C": [1.54, 1.54, 1.54, 1.54]}, "by_charge": {"0": {"nearest_atoms_Å": {"C": [1.73, 1.73, 1.73, 1.73]}, "guest_off_its_site_Å": 0.0, "largest_move_of_a_host_atom_Å": 0.19, "the_cell's_moment_μB": 0, "highest_filled_orbital": {"eV": -0.2, "percent_on_the_guest": 2}, "lowest_empty_orbital": {"eV": 6.17, "percent_on_the_guest": 3}}}}}, "structure": {"host": {"relaxed_in": "r²SCAN", "relaxed_by": "our DFT code", "origin_choice": 2, "cell": {"a": 3.56}, "sites": [["C", "8a", 0.125, 0.125, 0.125]], "starting_structure": "a measured one from the Crystallography Open Database"}, "defect_in_r²SCAN": {"supercell_vectors_Å": [[7.119, -7.119, 0.0], [7.119, 0.0, 7.119], [0.0, -7.119, 7.119]], "the_16_nearest_atoms_from_the_guest_by_charge_Å": {"0": [["C", -0.99, 0.99, 0.99], ["C", -0.99, -0.99, -0.99], ["C", 0.99, 0.99, -0.99], ["C", 0.99, -0.99, 0.99], ["C", -1.81, 0.01, 1.81], ["C", 0.01, -1.81, 1.81], ["C", 0.01, 1.81, -1.81], ["C", -1.81, -0.01, -1.81], ["C", -1.81, -1.81, -0.01], ["C", 1.81, -0.01, 1.81], ["C", 1.81, -1.81, 0.01], ["C", 1.81, 1.81, -0.01], ["C", 1.81, 0.01, -1.81], ["C", -0.01, -1.81, -1.81], ["C", -1.81, 1.81, 0.01], ["C", -0.01, 1.81, 1.81]]}}}, "notes": {"on all the methods": ["Charges from +2 to −2 were calculated, in a supercell of 128 atoms whose images lie 10.1 Å apart. There, at one mean-value k-point, away from Γ, VASP relaxed 18 defect structures with PBEsol, and then, with r²SCAN, the best at each charge that the defect held. A relaxation stops, often at its first step in the second functional, once it is predicted to gain under 4 meV more in the first or 8 meV in the second (16 after its first step), and that gain is counted. One that runs out of steps may have up to 50 meV left. The size correction (after Kumagai and Oba) uses a static permittivity of 5.8. Of the structures in PBEsol, 4 began from random distortions, at a charge of 0. Where PBEsol left other forms near the best there, the lowest few were relaxed in r²SCAN too. That stage found no clearly lower state that is counted.", "Only the nearest neighbours are listed, so longer bonds may be left out.", "Every value leaves out spin–orbit coupling, which in r²SCAN hardly changes the host's gap.", "The host was relaxed with its symmetry kept. On a coarser k-mesh that both codes took, VASP's gap with the supercell's PAW files differs from our DFT code's in HSE06 by −0.018 eV (−0.3%), and in DD-RSH-CAM by −0.009 eV (−0.2%).", "DD-RSH-CAM's share of exact exchange comes from the electronic permittivity in r²SCAN, and wasn't made self-consistent. Fitted to the screening in the random-phase approximation on r²SCAN's bands, its inverse range is 1.68 Å⁻¹.", "The search can still miss a lower structure. In 91 settled defects of a random sample, twelve further random starting structures at each charge that they held lowered the least energy at some Fermi level by over 0.1 eV in 11, in r²SCAN's first supercell. The median of those falls was 0.4 eV (17% of the gap), and the largest 1.9 eV. Counting unstable charges too, 27 of 424 states fell by over 0.1 eV. This record's values include no such further random structures.", "To scale any error here, 0.1 eV is 1.9% of this crystal's gap in HSE06. The tests and other runs of ours that the methods' notes cite mostly used earlier builds of the programs."], "on r²SCAN": ["Aligned by the mean electrostatic potential, HSE06's valence-band top lies 0.60 eV below r²SCAN's, and its conduction-band bottom 0.38 eV above r²SCAN's, whose gap is 4.33 eV with the supercell's settings. Unless it is said below, a deep level stays put while those edges move, so its depth changes by that edge's shift.", "With r²SCAN, VASP also relaxed the states that are stable or nearly so in a larger supercell, of 280 atoms whose images lie 12.8 Å apart, and corrected them likewise. That changed their energies by −0.12 eV at 0. The results include those changes, while the structures are the first cell's. Any other charge takes the change of the nearest one that was repeated. Counting from the valence-band top, the first cell alone gave no level in the gap. A still larger cell might move the formation energy by up to as much again, either way.", "The defect is neutral at every Fermi level, with no level in the gap.", "At a charge of 0, it has 4 C at 1.72 Å, where C had 4 C at 1.54 Å.", "HSE06 often makes so wide a gap too narrow, by a few tenths of an eV or, in the widest, by over 2 eV, so levels may lie further from one edge or both than is given, and one just inside the true gap may be missed. The edges' error also passes into the formation energies of charged states, and of those with a shallow or localised carrier.", "The chemical potentials rest on energies at 0 K in r²SCAN, by our DFT code, of the elements, the host and any competing phases, each relaxed within its symmetry and searched for lower magnetic states in small cells. Those phases were picked from lists of known and predicted crystals by earlier calculations and learned potentials' estimates, so one may have been missed. Unmeasured cells that seem to be only the host with a little of the guest weren't counted.", "Carbon's chemical potential is diamond's own, counted from graphite."], "on HSE06": ["Our DFT code then relaxed the perfect cell and one of the defect's structures in HSE06, on the same lattice. The perfect cell's atoms hardly moved. The valence-band top is the perfect cell's highest level, moved by HSE06's step from its k-point to the true top, and the gap of 5.3 eV is HSE06's by our DFT code.", "At each structure's end our DFT code searched for a lower electronic state, with the net spin free. The atoms were held in that search, so it can miss a state that is lower only once they have moved. For the states that count it found none more than 0.03 eV lower.", "With r²SCAN, VASP also relaxed the states that are stable or nearly so in a larger supercell, of 280 atoms whose images lie 12.8 Å apart, and corrected them likewise. That changed their energies by −0.12 eV at 0. HSE06 wasn't run in that cell, and its energies at those charges are given the same changes. Any other charge takes the change of the nearest one that was repeated.", "The defect is neutral at every Fermi level, with no level found in the gap. No positive state was found to be stable in the gap. No negative state was found to be stable in the gap.", "Counting from the valence-band top, the study from r²SCAN's energies, in the same gap, has no level in the gap.", "At a charge of 0, it has 4 C at 1.73 Å, where C had 4 C at 1.54 Å.", "The defect's own relaxation in HSE06 gained 0.00 eV at 0.", "HSE06 often makes so wide a gap too narrow, by a few tenths of an eV or, in the widest, by over 2 eV, so levels may lie further from one edge or both than is given, and one just inside the true gap may be missed."], "on DD-RSH-CAM": ["Our DFT code then relaxed the perfect cell and one of the defect's structures in DD-RSH-CAM, on the same lattice. The perfect cell's atoms hardly moved. The valence-band top is the perfect cell's highest level, moved by DD-RSH-CAM's step from its k-point to the true top, and the gap of 5.6 eV is DD-RSH-CAM's by our DFT code. DD-RSH-CAM's share of exact exchange falls from 100% at short range to 17% at long range, which is the inverse of the crystal's electronic permittivity, and is half way between at 0.3 Å.", "At each structure's end our DFT code searched for a lower electronic state, with the net spin free. The atoms were held in that search, so it can miss a state that is lower only once they have moved. For the states that count it found none more than 0.03 eV lower.", "With r²SCAN, VASP also relaxed the states that are stable or nearly so in a larger supercell, of 280 atoms whose images lie 12.8 Å apart, and corrected them likewise. That changed their energies by −0.12 eV at 0. DD-RSH-CAM wasn't run in that cell, and its energies at those charges are given the same changes. Any other charge takes the change of the nearest one that was repeated.", "The defect is neutral at every Fermi level, with no level found in the gap. No positive state was found to be stable in the gap. No negative state was found to be stable in the gap.", "Counting from the valence-band top, the study from r²SCAN's energies, in HSE06's gap of 5.3 eV, has no level in the gap.", "At a charge of 0, it has 4 C at 1.73 Å, where C had 4 C at 1.54 Å.", "The defect's own relaxation in DD-RSH-CAM gained 0.00 eV at 0."]}, "run_times": ["HSE06 single point, with a search for lower states, in our DFT code (128 atoms): 159 s on 8 vCPUs (AMD EPYC).", "HSE06 relaxation, with a search for lower states, in our DFT code, 2 runs (128 atoms): 114 to 162 s each on 8 vCPUs (AMD EPYC).", "HSE06 band edges of the host in our DFT code (2 atoms): 4 s on 16 vCPUs (AMD EPYC).", "DD-RSH-CAM single point, with a search for lower states, in our DFT code (128 atoms): 202 s on 8 vCPUs (AMD EPYC).", "DD-RSH-CAM relaxation, with a search for lower states, in our DFT code, 2 runs (128 atoms): 118 to 194 s each on 8 vCPUs (AMD EPYC).", "DD-RSH-CAM band edges of the host in our DFT code (2 atoms): 6 s on 16 vCPUs (AMD EPYC).", "HSE06 single point of a reference in our DFT code, 2 runs (2 to 4 atoms): 7 to 16 s each on 8 vCPUs (AMD EPYC).", "r²SCAN single point, with a search for lower states, in our DFT code, 2 runs (128 atoms): 22 to 28 s each on 8 vCPUs (AMD EPYC).", "r²SCAN single point of a reference in our DFT code, 2 runs (2 to 4 atoms): 2 to 4 s each on 8 vCPUs (AMD EPYC)."]}